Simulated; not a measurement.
{"material": "amorphous SiO₂/largely crystalline HfO₂ with an oxide layer of 75% Sc and 25% Bi", "family": "dipole layers between amorphous silica and largely crystalline hafnia", "design": {"dopant": "Bi", "codopant": "Sc", "share": 75}, "added_cations_1e14_per_cm2": {"Bi": 1.81, "Sc": 5.44}, "method": "Learned potentials made this structure. NEP89 quenched the two films, and PET-MAD relaxed them, and then, with every mass set to 25 u, melted the middle of the stack at 5000 K, held it at 3200 K for 4.5 ps, cooled it to 1400 K in 9 ps and then to 100 K, and relaxed it. r²SCAN at 500 eV (PAW, Γ point, dipole correction) then relaxed it for up to 12 steps, towards 0.12 eV/Å. Atoms tagged 0 stayed where the potentials put them, and those tagged 2 moved as one body. The undoped stacks' and crystalline oxides' values were calculated beforehand in the DFT code, with the same PAW files. A threshold shift is the vacuum step of a blank, which is the same stack with a layer of HfO₂, less this stack's.", "check_against_measurements": "This method missed its check: for six elements, differences between mean shifts were 0.32 V off, where 0.25 was allowed and predicting no change gives 0.44. That supports a large change's direction, and not its size. The other quantities are unchecked. No measured shift was compared for Bi. Measured with Sc alone, in other stacks: −0.05 V for a whole film of its oxide, with fixed charge taken out (Adachi et al., ECS Transactions 11(4), 157, 2007).", "limits": "There is no silicon channel, gate metal or fixed charge, and the layer was put at the interface by hand. The potentials have no explicit long-range electrostatics. PET-MAD's energies favour large dipoles more than r²SCAN's do, so it probably exaggerates differences between layers. The slab's free faces can set its gap. The melt's height is fixed by an assumed volume for each oxide, which the added thickness mostly repeats.", "note": "This is one small glass. Its step scatters from glass to glass by 0.6 to 1.2 V, depending on the layer, so only the mean of many is a prediction. A state's shares are as the DFT code divides it among the atoms, and another division would give other shares.", "zero_of_the_shifts": "The blank only adds HfO₂ to HfO₂, which should shift nothing, yet its vacuum step lies 0.26 ± 0.05 V from that of the stack with no layer, for an unknown cause. So the zero of these shifts is unsure by about that much, and those from the blank were mostly more negative than the measured ones.", "threshold_shift_of_all_cells_V": {"mean": -0.292, "standard_error": 0.066, "cells": 126, "mean_from_the_stack_with_no_layer": -0.022}, "r2SCAN": {"vacuum_step_hafnia_less_silica_eV": -1.592, "slab_gap_eV": 4.109, "highest_filled_state_shares": {"Si": 0.01, "O": 0.89, "Hf": 0.03, "Sc": 0.01, "Bi": 0.07}, "lowest_empty_state_shares": {"Si": 0.0, "O": 0.39, "Hf": 0.5, "Sc": 0.11, "Bi": 0.0}, "threshold_shift_V": 0.119, "largest_force_left_eV_per_angstrom": 0.083, "dopants": {"Bi": {"effective_coordination_number": 3.95, "oxygen_bond_angstrom": 2.197, "share_of_its_oxygens_on_Si": 0.12, "share_of_its_oxygens_on_Hf": 0.88}, "Sc": {"effective_coordination_number": 5.22, "oxygen_bond_angstrom": 2.094, "share_of_its_oxygens_on_Si": 0.28, "share_of_its_oxygens_on_Hf": 0.83}}, "Si_O_Si_bridges": 44, "oxygens_on_one_Si": 8, "O_O_bonds": 0}, "structure_from_the_learned_potentials": {"cell_angstrom": [10.5, 10.5, 29.0], "elements": "Si Si O O O O O Si O O Si O O O Si O O O Si O O Si Si O O O O Si O O O O Si O Si O Si O Si O O O O O Si O Si Si Si O O Si Si O O O O O O Si O O O O O Si O Si Si O Si O O O O Hf O Hf Hf Hf O O O O O O Hf Hf Hf O O O Hf Hf Hf O O O O O Hf O O O O Hf Hf O O Hf O Hf O O O Hf Hf O O O Hf Hf O O Hf O Hf Hf O Hf O Hf O O O O O O O O O O O O Sc O O O O Sc Sc O O Sc O Sc Bi O Sc O Bi O O O", "tags": "00011101010000001100100100011011000111101101111110000000010110110001011022212212211211211212211211212222111122221212121212111122212211111111222211111111111111111111", "positions_angstrom": [[7.484, 8.54, 6.414], [7.099, 0.85, 6.403], [1.597, 6.34, 6.072], [7.151, 2.134, 11.3], [4.83, 6.383, 11.222], [8.199, 10.228, 11.896], [4.735, 9.194, 9.081], [1.932, 9.179, 11.873], [6.748, 2.186, 5.536], [10.172, 1.42, 11.511], [2.865, 2.581, 6.539], [6.34, 3.605, 7.647], [8.898, 7.745, 6.461], [1.711, 3.65, 6.102], [1.023, 4.974, 6.713], [5.766, 0.5, 7.302], [2.866, 5.421, 12.569], [7.945, 6.503, 11.627], [5.43, 6.338, 6.178], [4.28, 2.982, 5.899], [6.976, 4.292, 12.6], [6.027, 9.98, 8.553], [9.657, 0.68, 8.233], [9.112, 3.693, 10.856], [5.428, 6.012, 7.793], [2.886, 7.628, 8.029], [1.308, 4.886, 8.315], [3.449, 5.592, 11.021], [2.258, 6.315, 10.158], [9.919, 5.189, 6.522], [6.743, 0.167, 9.787], [9.938, 7.331, 13.08], [6.574, 5.019, 8.43], [10.076, 2.051, 9.027], [5.82, 3.424, 6.106], [1.385, 3.117, 10.41], [6.824, 0.578, 11.323], [3.806, 2.257, 12.997], [2.839, 6.684, 13.637], [6.456, 7.503, 5.748], [3.582, 1.547, 10.473], [10.42, 5.866, 10.841], [7.07, 8.876, 7.962], [2.173, 7.965, 12.876], [7.481, 3.71, 11.158], [6.711, 4.503, 9.964], [9.413, 6.104, 12.123], [3.905, 1.035, 11.998], [9.698, 10.427, 11.12], [3.097, 2.569, 8.138], [2.08, 8.963, 5.942], [1.762, 10.338, 6.773], [2.645, 7.499, 6.424], [8.332, 1.097, 7.422], [2.472, 10.2, 8.217], [7.482, 9.965, 5.602], [10.321, 6.966, 8.472], [2.436, 8.874, 10.379], [4.007, 6.961, 5.735], [0.814, 6.022, 9.471], [2.77, 10.448, 12.405], [2.395, 1.121, 6.018], [9.539, 10.154, 9.521], [3.713, 4.165, 10.26], [0.201, 0.15, 7.102], [9.241, 6.435, 7.351], [7.943, 5.784, 8.042], [10.328, 2.661, 10.479], [3.154, 8.936, 8.95], [0.296, 9.474, 11.824], [2.9, 2.857, 9.76], [5.884, 4.93, 5.45], [5.695, 4.228, 21.534], [5.698, 7.728, 21.527], [8.223, 0.735, 21.728], [8.14, 2.787, 18.034], [8.22, 7.733, 21.725], [4.439, 0.728, 23.111], [5.193, 0.867, 19.322], [9.689, 4.23, 23.123], [2.969, 7.725, 21.718], [3.37, 2.278, 16.039], [1.828, 7.851, 17.861], [0.448, 0.741, 21.53], [4.223, 4.506, 17.651], [8.865, 5.469, 15.985], [4.44, 4.226, 23.116], [5.437, 4.581, 19.309], [7.776, 4.194, 14.633], [5.729, 2.48, 23.491], [5.68, 9.666, 15.763], [0.444, 4.228, 21.54], [9.689, 7.731, 23.112], [5.695, 7.629, 15.524], [8.177, 6.044, 17.777], [3.289, 2.474, 23.546], [4.093, 7.383, 16.729], [7.124, 2.142, 19.825], [0.48, 9.483, 23.474], [4.618, 9.38, 18.785], [1.857, 9.479, 22.007], [0.447, 7.727, 21.529], [2.973, 0.731, 21.72], [3.29, 9.476, 23.532], [6.983, 6.094, 19.827], [6.83, 0.833, 15.897], [0.496, 4.061, 19.407], [6.836, 4.355, 17.896], [8.539, 5.986, 23.544], [9.692, 0.732, 23.114], [5.7, 0.738, 21.532], [1.853, 2.478, 22.02], [9.522, 7.492, 18.119], [5.728, 9.479, 23.478], [4.487, 2.775, 19.532], [7.105, 5.981, 22.016], [3.111, 2.844, 17.891], [8.22, 4.232, 21.737], [8.294, 2.74, 16.065], [3.29, 5.981, 23.542], [5.789, 7.841, 19.31], [7.108, 9.483, 22.015], [9.914, 9.68, 19.193], [9.825, 8.199, 15.483], [9.611, 9.58, 16.948], [6.242, 2.459, 14.728], [4.438, 7.726, 23.106], [1.852, 5.976, 22.019], [8.542, 9.482, 23.543], [0.576, 7.896, 19.404], [0.479, 5.983, 23.49], [7.105, 2.482, 22.022], [4.376, 6.355, 19.381], [1.637, 4.267, 17.779], [3.16, 0.843, 18.478], [6.943, 9.59, 19.908], [1.35, 5.963, 19.817], [1.765, 2.539, 19.837], [9.404, 4.982, 13.415], [0.81, 0.001, 17.176], [8.541, 2.481, 23.55], [5.728, 5.98, 23.483], [0.481, 2.478, 23.493], [2.969, 4.227, 21.734], [10.376, 6.376, 14.842], [6.995, 7.964, 13.896], [1.794, 9.43, 19.969], [8.215, 0.519, 17.626], [1.88, 6.256, 14.873], [2.961, 6.124, 17.833], [6.238, 6.371, 12.65], [8.492, 10.33, 15.223], [6.401, 5.566, 14.86], [1.056, 0.642, 19.198], [5.41, 0.308, 12.057], [8.514, 0.444, 19.647], [4.322, 3.435, 14.603], [9.227, 4.506, 18.642], [8.709, 8.85, 13.833], [5.913, 1.474, 17.588], [3.14, 9.48, 17.096], [4.382, 7.074, 14.011], [6.694, 7.429, 17.459], [9.826, 2.076, 19.105]]}, "structure_after_r2SCAN": {"cell_angstrom": [10.5, 10.5, 29.0], "elements": "Si Si O O O O O Si O O Si O O O Si O O O Si O O Si Si O O O O Si O O O O Si O Si O Si O Si O O O O O Si O Si Si Si O O Si Si O O O O O O Si O O O O O Si O Si Si O Si O O O O Hf O Hf Hf Hf O O O O O O Hf Hf Hf O O O Hf Hf Hf O O O O O Hf O O O O Hf Hf O O Hf O Hf O O O Hf Hf O O O Hf Hf O O Hf O Hf Hf O Hf O Hf O O O O O O O O O O O O Sc O O O O Sc Sc O O Sc O Sc Bi O Sc O Bi O O O", "tags": "00011101010000001100100100011011000111101101111110000000010110110001011022212212211211211212211211212222111122221212121212111122212211111111222211111111111111111111", "positions_angstrom": [[7.484, 8.54, 6.414], [7.099, 0.85, 6.403], [1.597, 6.34, 6.072], [7.143, 2.163, 11.314], [4.894, 6.422, 11.036], [8.227, 10.286, 11.825], [4.735, 9.194, 9.081], [1.947, 9.236, 11.879], [6.748, 2.186, 5.536], [10.194, 1.475, 11.502], [2.865, 2.581, 6.539], [6.34, 3.605, 7.647], [8.898, 7.745, 6.461], [1.711, 3.65, 6.102], [1.023, 4.974, 6.713], [5.766, 0.5, 7.302], [2.954, 5.52, 12.49], [8.072, 6.512, 11.43], [5.43, 6.338, 6.178], [4.28, 2.982, 5.899], [7.013, 4.402, 12.501], [6.027, 9.98, 8.553], [9.657, 0.68, 8.233], [9.109, 3.704, 10.78], [5.428, 6.012, 7.793], [2.886, 7.628, 8.029], [1.308, 4.886, 8.315], [3.509, 5.634, 10.921], [2.307, 6.36, 10.095], [9.919, 5.189, 6.522], [6.758, 0.218, 9.747], [10.07, 7.298, 12.903], [6.574, 5.019, 8.43], [10.076, 2.051, 9.027], [5.82, 3.424, 6.106], [1.418, 3.111, 10.393], [6.835, 0.604, 11.286], [3.892, 2.344, 12.835], [3.01, 6.781, 13.548], [6.456, 7.503, 5.748], [3.604, 1.519, 10.404], [10.529, 5.756, 10.772], [7.07, 8.876, 7.962], [2.185, 8.039, 12.91], [7.495, 3.726, 11.105], [6.683, 4.492, 9.944], [9.5, 6.075, 11.986], [3.94, 1.054, 11.934], [9.726, 10.496, 11.093], [3.097, 2.569, 8.138], [2.08, 8.963, 5.942], [1.762, 10.338, 6.773], [2.645, 7.499, 6.424], [8.332, 1.097, 7.422], [2.472, 10.2, 8.217], [7.482, 9.965, 5.602], [10.321, 6.966, 8.472], [2.431, 8.902, 10.388], [4.007, 6.961, 5.735], [0.864, 6.038, 9.421], [2.787, 10.506, 12.405], [2.395, 1.121, 6.018], [9.583, 10.152, 9.515], [3.735, 4.172, 10.225], [0.201, 0.15, 7.102], [9.241, 6.435, 7.351], [7.943, 5.784, 8.042], [10.356, 2.7, 10.452], [3.154, 8.936, 8.95], [0.3, 9.544, 11.856], [2.926, 2.856, 9.745], [5.884, 4.93, 5.45], [5.824, 4.452, 21.118], [5.826, 7.953, 21.112], [8.352, 0.959, 21.313], [8.292, 3.006, 17.718], [8.349, 7.957, 21.31], [4.568, 0.952, 22.696], [5.334, 1.086, 18.936], [9.817, 4.455, 22.708], [3.098, 7.949, 21.303], [3.467, 2.407, 15.711], [1.97, 8.1, 17.412], [0.577, 0.965, 21.114], [4.339, 4.709, 17.176], [9.048, 5.645, 15.747], [4.569, 4.45, 22.701], [5.535, 4.822, 18.866], [7.895, 4.353, 14.457], [5.857, 2.704, 23.076], [5.854, 9.895, 15.388], [0.573, 4.453, 21.125], [9.818, 7.956, 22.696], [5.909, 7.86, 15.204], [8.303, 6.274, 17.497], [3.418, 2.698, 23.13], [4.283, 7.683, 16.359], [7.262, 2.341, 19.438], [0.609, 9.707, 23.059], [4.738, 9.624, 18.37], [1.986, 9.703, 21.591], [0.575, 7.951, 21.114], [3.102, 0.956, 21.305], [3.419, 9.7, 23.117], [7.094, 6.318, 19.418], [7.04, 1.0, 15.572], [0.631, 4.297, 19.002], [6.964, 4.557, 17.488], [8.668, 6.21, 23.129], [9.821, 0.956, 22.699], [5.828, 0.963, 21.116], [1.982, 2.703, 21.604], [9.687, 7.671, 17.8], [5.857, 9.704, 23.063], [4.626, 3.013, 19.105], [7.234, 6.205, 21.601], [3.208, 3.077, 17.526], [8.349, 4.456, 21.322], [8.507, 2.876, 15.766], [3.419, 6.205, 23.127], [5.862, 8.07, 18.896], [7.236, 9.707, 21.6], [10.088, 9.88, 18.797], [10.077, 8.321, 15.203], [9.805, 9.769, 16.602], [6.398, 2.636, 14.485], [4.566, 7.95, 22.691], [1.981, 6.2, 21.604], [8.67, 9.706, 23.128], [0.779, 8.086, 18.997], [0.608, 6.207, 23.075], [7.233, 2.706, 21.606], [4.484, 6.575, 18.891], [1.717, 4.478, 17.343], [3.287, 1.066, 18.105], [7.065, 9.81, 19.501], [1.489, 6.171, 19.424], [1.912, 2.782, 19.428], [9.516, 4.965, 13.251], [0.976, 0.244, 16.788], [8.67, 2.705, 23.135], [5.857, 6.204, 23.068], [0.609, 2.702, 23.078], [3.098, 4.452, 21.318], [10.581, 6.461, 14.676], [7.169, 8.113, 13.569], [1.956, 9.651, 19.561], [8.381, 0.696, 17.265], [2.18, 6.323, 14.886], [3.065, 6.356, 17.17], [6.348, 6.487, 12.435], [8.687, 10.432, 14.901], [6.574, 5.802, 14.666], [1.208, 0.866, 18.807], [5.424, 0.296, 12.008], [8.673, 0.623, 19.252], [4.476, 3.586, 14.351], [9.318, 4.726, 18.37], [8.934, 8.916, 13.567], [6.078, 1.647, 17.221], [3.285, 9.778, 16.669], [4.556, 7.228, 13.732], [6.876, 7.699, 17.106], [9.981, 2.288, 18.732]]}, "run_times": ["melt and quench of 2 cells with the learned potential PET-MAD, 64 runs (164 atoms): 3,296 to 5,388 s each on 4 vCPUs (AMD EPYC).", "r²SCAN relaxation, 126 runs (164 atoms): 92 to 1,962 s each on 16 vCPUs (AMD EPYC, Intel Xeon).", "HSE06 single point, 4 runs (164 atoms): 405 to 858 s each on 16 vCPUs (AMD EPYC, Intel Xeon)."]}